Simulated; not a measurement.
{"step": "As–H → bare As + H in a nearby bond", "site": "a dangling bond on As, backed by one Al, one Ga and one In", "place": "1.1 Å into the In₀.₅Ga₀.₅As from interface 1, the upper As-terminated (001) face of In₀.₅Ga₀.₅As under Al₂O₃", "stack": "Al₂O₃ on As-terminated In₀.₅Ga₀.₅As(001)", "series": ["H that leaves one passivated site, to end in a nearby bond (at H106, a dangling bond on As, backed by one Al, one Ga and one In) in a stack of Al₂O₃ on As-terminated In₀.₅Ga₀.₅As(001), by the charge", "the step X–H → bare X + H in a nearby bond (X is the site's own atom), at the dangling bonds in a stack of Al₂O₃ on As-terminated In₀.₅Ga₀.₅As(001)"], "model": "The clean cell has 247 atoms and is 11.8 × 11.7 Å in the plane. It repeats 20 Å of In₀.₅Ga₀.₅As and 12 Å of amorphous Al₂O₃, with no vacuum. The cell is a periodic stack of 20 Å of In₀.₅Ga₀.₅As(001), at its own r²SCAN lattice in the plane, and 12 Å of amorphous Al₂O₃, of about 3.2 g/cm³. The alloy is ordered, with In and Ga in alternate planes that are normal to the interface. The channel's two faces have 13 As–Al and 4 As–H bonds, and 4 As–As between their own atoms. The film has just enough oxygen to close every shell. The learned potentials NEP89 and PET-MAD melted the film and cooled it over about 110 ps, with restraints that kept the faces' chosen bonds, the layers and a small dipole, and kept it from crystallising. It was chosen from several such quenches for a clean gap and a weak field in the channel, in r²SCAN. r²SCAN made and undid 12 defects in it, to let it settle, and relaxed its atoms and its period. A real interface has many local structures, and this is only one model. Its faces' As was allowed to bond to the film's metal but not to O, which sets a large dipole. Seven As atoms there are threefold. In HSE06 the film's bands, and probably its defects' levels with them, lie 1.7 eV lower against the channel than on a cation-terminated (001) face, and the barrier for electrons is 1.1 eV in place of 2.8. Measured barriers are nearer the latter.", "method": "Plane-wave PAW DFT in our DFT code, with waves that fade out about a cutoff of 510 eV and end at 561, the one k-point (¼, ¼, ¼) and 0.01 eV of Gaussian smearing. A model of springs sketched routes for this step, with its possible partners and the sides from which they meet. A learned potential followed those, and proposed 4 routes. The meta-GGA r²SCAN took a single point at each one's top, and relaxed the ends of the lowest 2, with all atoms free in a fixed lattice. It ran a climbing-image nudged elastic band of five inner images on 1 of them. The screened hybrid HSE06 then relaxed that route's ends and band again. The values in the double range-separated hybrid HISS are single points on HSE06's structures. The values in the GGA RPBE are single points on r²SCAN's structures. The periodic images of each stage's fitted dipole are removed by this study's own model of layered dielectrics. Every functional's start, top and end were solved with a search for lower electronic states. This is one step at one site of one model, and another mechanism can be lower. The energies have no vibrations, tunnelling or temperature.", "known_errors": "Against 10 measured activation energies of H₂'s reaction with dangling bonds and of the H's loss, with zero-point terms, HSE06 was 0.35 eV off on average (16% of their size). That missed our marks, but beat predicting no change between like cases. The others' mean misses were: HISS 0.36 eV (17%), r²SCAN 0.39 eV (18%). At the Si and Ge of a channel, its barriers counted from H₂ in the gas were on average 0.33 eV too low (21%), and its energies to free an H atom 0.48 eV too high (18%). Some of the measured barriers count from H₂ dissolved in the oxide, which could move that first error by 0.1 eV (6%) either way. Those are all in Si, SiGe, SiC or SiO₂, and no other material's, passivant's or step's energy was checked. In 162 cases drawn at random, a wider search from another seed found a top over 0.1 eV lower in r²SCAN for 11, by up to 1.05 eV (65% of its barrier). In 124 cases, VASP's r²SCAN barrier on the same structures differed by 0.01 eV on average (0.9%).", "notes": ["In HSE06 and r²SCAN H248 ends on As87 alone, and not midway in a bond."], "conventions": "The reaction energy is the end's less the start's. Each is this route's own local minimum, with the reactants or the products side by side, and their lowest form can lie well under it. Atoms keep their numbers in the clean stack, but for added ones and the site's own H, which follow those, and z runs across the layers. Each near atom is given in one periodic image, so a bond may cross the cell's edge. An IAO charge is an atom's charge in our DFT code's intrinsic atomic orbitals.", "bonds_in_HSE06": {"broken": ["As87–In93", "As101–H248"], "formed": ["As87–H248", "In93–As97"]}, "barrier_eV": {"HSE06": 1.31, "HISS": 1.5, "r²SCAN": 1.24, "RPBE": 1.08}, "reverse_barrier_eV": {"HSE06": 0.48, "HISS": 0.61, "r²SCAN": 0.43, "RPBE": 0.32}, "reaction_energy_eV": {"HSE06": 0.83, "HISS": 0.89, "r²SCAN": 0.81, "RPBE": 0.76}, "agreement_of_the_functionals": {"spread_of_the_barrier": "0.42 eV, or 32% of HSE06's barrier", "all_give_the_reaction_energy_one_sign": true}, "paths": {"HSE06": {"distance_along_it_angstrom": [0.0, 0.85, 1.62, 2.58, 3.13, 3.73, 4.25], "uncorrected_energy_eV": [0.0, 0.2, 0.6, 1.31, 1.06, 0.86, 0.84], "lengths_angstrom": {"As87–In93": [2.64, 2.84, 3.36, 3.65, 3.85, 4.01, 4.03], "As87–H248": [3.51, 3.09, 2.62, 1.8, 1.55, 1.51, 1.5], "In93–As97": [3.84, 3.38, 2.91, 2.82, 2.83, 2.86, 2.88], "In93–H248": [3.16, 3.09, 3.05, 2.78, 2.73, 2.62, 2.56], "As101–H248": [1.52, 1.52, 1.52, 1.82, 2.23, 2.59, 2.76]}}, "r²SCAN": {"distance_along_it_angstrom": [0.0, 0.86, 1.65, 2.58, 3.14, 3.74, 4.27], "uncorrected_energy_eV": [0.0, 0.21, 0.61, 1.24, 1.02, 0.84, 0.81], "lengths_angstrom": {"As87–In93": [2.65, 2.85, 3.43, 3.66, 3.85, 4.01, 4.03], "As87–H248": [3.51, 3.1, 2.62, 1.8, 1.55, 1.51, 1.5], "In93–As97": [3.86, 3.36, 2.9, 2.83, 2.85, 2.87, 2.89], "In93–H248": [3.16, 3.11, 3.08, 2.79, 2.73, 2.62, 2.56], "As101–H248": [1.52, 1.52, 1.52, 1.82, 2.23, 2.59, 2.77]}}}, "hydrogen's_vibrations_in_r²SCAN": {"moving_atoms_with_all_others_held": ["H248"], "harmonic_modes_per_cm": {"start": [606, 661, 2143], "top": ["645i", 782, 915], "end": [499, 539, 2188]}, "zero_point_energy_to_add_eV": {"barrier": {"H": -0.106, "D": -0.075}, "reverse_barrier": {"H": -0.095, "D": -0.067}, "reaction_energy": {"H": -0.011, "D": -0.008}}}, "rates": {"about": "Estimates as (kT/h) exp(−barrier/kT), with any zero-point term above, and with no entropy or tunnelling. They are for atoms that already lie as at that end, so the supply of a reactant isn't in them. A barrier under 0.15 eV has none, nor has a path with no top between its ends, or an end that is held or that lies over a dip. The isotope ratio is from the harmonic partition functions of the modes above. An error of 0.1 eV is a factor of 18 at 125 °C, and of 6 at 400 °C.", "forward at 125 °C": {"log10_per_second": {"HSE06": -2.3, "HISS": -4.7, "r²SCAN": -1.4, "RPBE": 0.6}, "spread_in_decades": 5.3, "rate_over_that_with_D_for_every_moving_H": 2.7}, "forward at 400 °C": {"log10_per_second": {"HSE06": 4.1, "HISS": 2.7, "r²SCAN": 4.7, "RPBE": 5.9}, "spread_in_decades": 3.2, "rate_over_that_with_D_for_every_moving_H": 1.9}, "reverse at 125 °C": {"log10_per_second": {"HSE06": 8.0, "HISS": 6.4, "r²SCAN": 8.7, "RPBE": 10.1}, "spread_in_decades": 3.7, "rate_over_that_with_D_for_every_moving_H": 2.6}, "reverse at 400 °C": {"log10_per_second": {"HSE06": 10.3, "HISS": 9.3, "r²SCAN": 10.6, "RPBE": 11.5}, "spread_in_decades": 2.2, "rate_over_that_with_D_for_every_moving_H": 1.9}}, "electrons_in_HSE06": {"gap of In₀.₅Ga₀.₅As, eV": 0.52, "start": {"iao_charges": {"H248": 0.01, "As101": -0.12, "As87": -0.17, "In93": 0.26}}, "top": {"iao_charges": {"H248": 0.05, "As101": -0.29, "As87": -0.15, "In93": 0.31}, "localised orbitals over the valence edge of In₀.₅Ga₀.₅As": [{"eV": -0.23, "spin": "both", "filling": 1.0, "largest_shares": {"As101": 0.2, "As87": 0.1, "As98": 0.09, "H248": 0.07}}]}, "end": {"iao_charges": {"H248": 0.0, "As101": -0.36, "As87": 0.02, "In93": 0.28}, "localised orbitals over the valence edge of In₀.₅Ga₀.₅As": [{"eV": -0.35, "spin": "both", "filling": 1.0, "largest_shares": {"As101": 0.27, "As98": 0.11}}]}}, "ends_in_HSE06": {"start": [{"atom": "H248", "bonds_angstrom": {"As101": 1.518}}, {"atom": "As101", "bonds_angstrom": {"H248": 1.518, "Ga94": 2.459, "Al236": 2.463, "In93": 2.694}, "bond_angles_degrees": [90.9, 93.1, 94.7, 112.7, 116.9, 129.6]}, {"atom": "As87", "bonds_angstrom": {"Ga78": 2.437, "Ga96": 2.474, "In93": 2.643, "In79": 2.659}, "bond_angles_degrees": [98.6, 104.8, 110.2, 112.3, 114.3, 115.5]}, {"atom": "In93", "bonds_angstrom": {"As82": 2.605, "As100": 2.626, "As87": 2.643, "As101": 2.694}, "bond_angles_degrees": [98.3, 101.7, 108.2, 110.5, 111.2, 123.5]}], "end": [{"atom": "H248", "bonds_angstrom": {"As87": 1.505}}, {"atom": "As101", "bonds_angstrom": {"Al236": 2.422, "Ga94": 2.434, "In93": 2.674}, "bond_angles_degrees": [103.6, 109.4, 118.8]}, {"atom": "As87", "bonds_angstrom": {"H248": 1.505, "Ga78": 2.447, "Ga96": 2.472, "In79": 2.673}, "bond_angles_degrees": [101.2, 103.4, 105.6, 109.7, 114.3, 120.2]}, {"atom": "In93", "bonds_angstrom": {"As82": 2.655, "As101": 2.674, "As100": 2.674, "As97": 2.877}, "bond_angles_degrees": [80.5, 90.9, 104.7, 113.8, 124.5, 144.2]}]}, "near_atoms_in_HSE06_angstrom": {"start": {"H248": [0.96, 0.61, 1.17], "As87": [-0.07, -1.18, -1.67], "As101": [-0.15, 1.65, 1.2], "In93": [-1.85, 0.09, -0.19], "Ga96": [1.31, -2.67, -0.25], "Ga94": [1.23, 3.22, -0.09], "Ga78": [1.28, 0.27, -3.08], "As86": [2.66, 1.63, -1.42], "As103": [-0.9, -3.48, 0.95], "As100": [-2.79, -1.85, 1.3], "O247": [2.13, 0.06, 3.18], "As104": [3.17, -1.98, 1.35], "Al236": [0.0, 2.03, 3.63], "Al225": [0.86, -0.78, 3.95], "O145": [-0.53, -1.84, 3.63], "As82": [-3.34, 1.54, -1.77], "In79": [-1.73, -2.82, -2.96], "In89": [4.29, 0.06, 0.05], "O220": [-0.35, 0.46, 4.38], "Al117": [-1.84, -0.63, 4.06], "O201": [-2.95, 0.64, 3.76], "O116": [1.66, 2.63, 3.96], "As98": [-2.91, 3.8, 1.19], "Al223": [2.93, 1.34, 3.94], "O148": [-1.37, 3.08, 4.15], "As72": [2.61, -1.3, -4.52], "As97": [-5.34, 0.86, 1.22], "Ga90": [-4.7, 2.82, -0.15]}, "top, those over 0.1 Å from the start": {"H248": [0.0, 0.0, 0.0], "As87": [-0.02, -1.04, -1.47], "As101": [-0.24, 1.39, 1.15], "In93": [-2.69, 0.5, 0.49], "Ga96": [1.41, -2.62, -0.28], "Ga94": [1.09, 3.07, -0.05], "As100": [-2.82, -1.99, 1.37], "Al236": [-0.01, 1.96, 3.53], "In79": [-1.69, -2.67, -2.85], "As98": [-2.95, 3.88, 1.14], "As97": [-5.36, 1.12, 1.18], "Ga90": [-4.72, 3.06, -0.31]}, "end, those over 0.1 Å from the start": {"H248": [-0.74, -0.44, -0.86], "As87": [0.03, -1.32, -1.81], "As101": [-0.07, 1.22, 1.25], "In93": [-2.59, 0.57, 0.59], "Ga94": [1.04, 2.99, 0.01], "As100": [-2.84, -1.98, 1.33], "In89": [4.33, 0.0, -0.02], "As97": [-5.35, 1.08, 1.19], "Ga90": [-4.74, 3.01, -0.3]}}, "run_times": ["r²SCAN relaxation in our DFT code (247 atoms): 162 s on 16 vCPUs (AMD EPYC).", "r²SCAN single point with a search for lower states in our DFT code (247 atoms): 108 s on 32 vCPUs (AMD EPYC).", "sketches of the reaction's routes from a model of springs: 4 s on 2 vCPUs (AMD EPYC).", "searches for saddles and their ends with a learned potential, and not DFT (247 atoms): 24 s on one shared H100.", "r²SCAN single point in our DFT code, 4 runs (247 atoms): 118 to 176 s each on 16 vCPUs (AMD EPYC 9755).", "r²SCAN relaxation of a reaction's end in our DFT code, 4 runs (247 atoms): 161 to 347 s each on 16 vCPUs (AMD EPYC, AMD EPYC 9755, Intel Xeon).", "r²SCAN elastic band in our DFT code (247 atoms): 2,964 s on 32 vCPUs (Intel Xeon).", "r²SCAN single point with a search for lower states in our DFT code, 3 runs (247 atoms): 16 to 32 s each on one H100.", "HSE06 relaxation in our DFT code (247 atoms): 280 s on 32 vCPUs (AMD EPYC).", "HSE06 single point with a search for lower states in our DFT code (247 atoms): 54 s on one H200.", "HSE06 relaxation of a reaction's end in our DFT code, 2 runs (247 atoms): 19 to 25 s each on one H100.", "HSE06 elastic band in our DFT code (247 atoms): 121 s on one H100.", "HSE06 single point with a search for lower states in our DFT code, 3 runs (247 atoms): 54 to 58 s each on one H100.", "HISS single point with a search for lower states in our DFT code, 3 runs (247 atoms): 81 to 123 s each on one H100.", "HISS single point with a search for lower states in our DFT code (247 atoms): 81 s on one H200.", "RPBE single point with a search for lower states in our DFT code, 3 runs (247 atoms): 16 to 20 s each on one H100.", "RPBE single point with a search for lower states in our DFT code (247 atoms): 78 s on 32 vCPUs (AMD EPYC).", "r²SCAN displacements of hydrogen in our DFT code, 3 runs (247 atoms): 407 to 631 s each on 16 vCPUs (Intel Xeon, Intel Xeon 6975P-C)."]}